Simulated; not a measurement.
{"formula": "BaPdZnGe2", "space_group": "I-4m2", "property": "orbital make-up of the electronic states", "method": {"name": "r²SCAN, with Löwdin's projections of the states", "program": "our DFT code", "known_error": "In our tests on 61 crystals, our DFT code and VASP agreed within 0.05 eV on a centre and 1 point on a share nine times in ten, but another choice of orbitals often changes a share by 10 to 60% of itself, and typically moves a centre by 0.1 eV, or by 0.3 for an early metal's d and 0.7 for a metal's p."}, "notes": ["Our DFT code projects the states on free atoms' orbitals, made orthogonal by Löwdin's method, and our own script averages over energy, so counts and shares are approximate.", "A shell's centre is the mean energy of the middle 80% of its filled states, over all its element's atoms, and its marks are the means around their 10% and 90% points. Its count includes its share of the bonds, so a formally empty shell has one too.", "In our tests against measurement (in arXiv:1505.05245 and arXiv:2007.11150), r²SCAN put the d states of Zn and Cd 1.6 to 3.2 eV too high.", "Energies are from the Fermi level, and states are counted down to −12 eV, or −17 for Ba 5p, Zn 3d, Ge 4s and Ge 4p. A shell may have gaps between its marks, so its centre is a mean and needn't be a level. Weight in a distant band can pull a mark far out, and the centre too.", "Densities of states are of both spins, and are converged to about 5%, except beside narrow peaks and in dips. Those at the Fermi level are averaged over about 0.1 eV, so beside a steep edge they take in its tail.", "The rest of the states lies in shells that aren't named, such as most elements' outer s, or in no orbital, as between the atoms. Most metals' empty p shells aren't projected on, so their neighbours' counts and shares take in part of that weight.", "The empty d shell of Ba is projected on for the shares, and not for the counts.", "The d shell of Ba is wide enough to take in part of the neighbours' states, so its weight at the Fermi level can be too high.", "These states are calculated without spin–orbit coupling, which would split Ba 5p."], "values": {"filled_shells": {"Ba 5p": {"electrons_per_atom": 6.0, "centre_eV": -13.23, "lower_mark_eV": -13.5, "upper_mark_eV": -11.8}, "Pd 4d": {"electrons_per_atom": 9.4, "centre_eV": -3.03, "lower_mark_eV": -4.2, "upper_mark_eV": -1.4}, "Zn 3d": {"electrons_per_atom": 10.0, "centre_eV": -7.46, "lower_mark_eV": -7.8, "upper_mark_eV": -7.1}, "Ge 4s": {"electrons_per_atom": 1.6, "centre_eV": -8.41, "lower_mark_eV": -10.1, "upper_mark_eV": -3.0}, "Ge 4p": {"electrons_per_atom": 3.4, "centre_eV": -2.6, "lower_mark_eV": -6.4, "upper_mark_eV": -0.5}}, "states_at_the_fermi_level_per_eV_per_atom": 0.36, "mean_states_per_eV_per_atom_in_ranges_from_the_fermi_level": {"−1.5 to 0 eV": 0.52, "−0.3 to 0 eV": 0.39, "0 to 0.3 eV": 0.36, "0 to 1.5 eV": 0.26}, "shares_at_the_fermi_level_percent": {"Ge 4p": 49, "Ba 5d": 21, "Pd 4d": 15, "Ge 4s": 5, "Zn 3d": 1, "the rest": 9}, "states_at_the_fermi_level_per_eV_per_atom_of_its_element": {"Ba 5d": 0.38, "Pd 4d": 0.27, "Zn 3d": 0.014, "Ge 4s": 0.041, "Ge 4p": 0.44}}, "structure": {"cell": {"a": 4.455, "c": 10.749}, "sites": [["Ba", "2a", 0, 0, 0], ["Pd", "2c", 0, 0.5, 0.25], ["Zn", "2d", 0, 0.5, 0.75], ["Ge", "4e", 0, 0, 0.3728]], "relaxed_in": "r²SCAN", "starting_structure": "a calculated one from the Alexandria database"}, "ground_state": {"method": "r²SCAN", "program": "our DFT code", "energy_above_hull_meV_per_atom": 58, "magnetic_order": "none"}, "notes_on_the_results": {"notes": ["Within 1.5 eV of the Fermi level the density of states, per eV and atom and averaged over about 0.1 eV, is highest (0.78) at −0.55 eV. It stays above half of that from −2.08 to −0.18 eV, which reaches beyond those 1.5 eV. Within 1.5 eV of the Fermi level it is lowest (0.15) at +1.10 eV."]}, "run_times": {"this_property": ["Our DFT code, r²SCAN single point with density of states, 2 runs (5 atoms, 9×9×9 k-mesh, 16×16×16 k-mesh for the density of states): 51 to 53 s each on 4 vCPUs (AMD EPYC).", "Of these, the runs added for the analysis of the shells (methods run: r²SCAN) used 3.5 vCPU-minutes.", "Of these, the runs added for the analysis of the Fermi level (methods run: r²SCAN) used 3.4 vCPU-minutes.", "A calculation may also rest on runs that weren't added for it."]}}